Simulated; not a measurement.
{"formula": "U2N2Po", "space_group": "I4/mmm", "property": "band gap", "method": {"name": "HSE06, without phonons or spin–orbit coupling", "program": "dft"}, "notes": ["HSE06 exaggerates a metal's splitting of the spins, and can make a half-metal of one that really has no such gap, or no moments.", "The calculation keeps the crystal's symmetry, so it could miss a gap that needs orbitals or charges to order, or atoms to pair.", "The remaining notes are on the crystal's structure and ground state.", "Nearly all the compounds of Po from which the hull is built are copies of like elements' compounds, so a missing competing phase is likelier than usual.", "A partly filled 5f shell has several states in r²SCAN, and a calculation can end in one that is up to 0.1 eV per atom above the lowest, with another gap and another ranking of the magnetic orders. In our tests, r²SCAN's volumes for metals with moments on uranium ran from 4% too small to 7% too large. In our tests against measurement, r²SCAN bound U₂N₃ too strongly, by 0.12 to 0.15 eV per atom, though it had UN's formation energy right.", "DFT can miss strong correlation in the 5f bands of uranium, so the real states at the Fermi level may be quite different.", "r²SCAN can give a metal moments that are too large, or that the real one lacks, and can choose the wrong order."], "caution": "Some of these results are doubtful; see the notes after them.", "structure": {"cell": {"a": 3.933, "c": 13.066}, "sites": [["U", "4e", 0, 0, 0.3369], ["N", "4d", 0, 0.5, 0.25], ["Po", "2a", 0, 0, 0]], "relaxed_in": "r²SCAN", "starting_structure": "a calculated one, made by putting other elements into a structure from the Materials Project or the Crystallography Open Database, with its cell estimated from like compounds, by learned potentials and a fit to DFT's volumes"}, "values": {"band_gap_eV": 0.0, "gap_of_one_spin_eV": 1.92}, "ground_state": {"method": "r²SCAN", "program": "dft", "energy_above_hull_meV_per_atom": 0, "band_gap_eV": 0.0, "band_gap_with_spin_orbit_eV": 0.0, "magnetic_order": "ferromagnetic"}, "notes_on_the_results": {"notes": ["It is a half-metal in HSE06: the minority spin has a gap of 1.92 eV, with the Fermi level about 1.3 eV above the gap's lower edge.", "HSE06's state is the lower of two that were found with the d or f orbitals filled differently, by 10 meV per atom.", "In r²SCAN it is a half-metal too.", "The remaining notes are on the crystal's structure and ground state.", "The ground state's moments on uranium are the spins alone, without the orbital moments that spin–orbit coupling brings. The real moments on uranium, and their order, may be quite different, and in many such metals they vanish.", "Spin–orbit coupling takes the ground state's density of states at the Fermi level from 0.68 to 0.40 per eV per atom. So large a change may come from a sharp peak, and is then unreliable."], "on_the_method": {"known_error": "In our tests HSE06 and r²SCAN disagreed on which magnets are half-metals, as on Co₂MnSi and Co₂FeSi, and we have no test of one spin's gap against measurement."}}, "run_times": {"this_property": ["HSE06 single point with band energies, 2 runs (5 atoms, 147 k-points, spin-polarised): 3.5 min (bands at 12 k-points) and 81 min (bands at 11 k-points) on 16 vCPUs (Intel Xeon).", "PBEsol+U single point, 2 runs (5 atoms, 32 k-points, spin-polarised): 10 to 11 s each on 4 vCPUs (Intel Xeon).", "PBEsol+U search for the lowest filling of the orbitals (5 atoms, 32 k-points, spin-polarised, light settings): 2.6 min on 4 vCPUs (Intel Xeon).", "Together these used 23 vCPU-hours."]}}